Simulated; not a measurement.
{"formula": "Ga4SiO8", "space_group": "C2/m", "property": "point defect", "of": {"defect": "interstitial O"}, "method": {"name": "HSE06 supercell at one k-point, with the atoms held where r²SCAN left them after a search in PBEsol, and corrected for its size, with a higher spin's energy counted from its closed shell's by a second code", "program": "VASP 6.6.1, with our DFT code for the band gap and the permittivities, our DFT code for the energy of a higher spin against its closed shell, and pydefect 0.10.1 for the correction", "known_error": "This sort of defect wasn't checked systematically, but donors' levels deeper than 0.1 eV were 0.3 eV from measured ones on average, and anion vacancies' 0.5 eV. None of those checks against measurement had a state whose energy was counted from its closed shell's by a second code, as one is here."}, "notes": ["Charges from +2 to −2 were calculated, in a supercell of 78 atoms whose images lie 9.6 Å apart. There, at one mean-value k-point, away from Γ, VASP relaxed 14 defect structures with PBEsol, and then, with r²SCAN, the best at each charge that the defect held. A relaxation stops, often at its first step in the second functional, once it is predicted to gain under 4 meV more in the first or 8 meV in the second, and that gain is counted. One that runs out of steps may have up to 50 meV left. The size correction (after Kumagai and Oba) uses a static permittivity of 8.8 to 12.5 by axis.", "The remaining notes are on the crystal's structure and ground state.", "The gap in r²SCAN is typically 20 to 30% too narrow, by our tests."], "caution": "Some of these results are doubtful; see the notes after them.", "structure": {"cell": {"a": 12.291, "b": 2.942, "c": 9.311, "beta": 126.2}, "sites": [["Ga", "4i", 0.2435, 0, 0.6434], ["Ga", "4i", 0.461, 0, 0.2774], ["Si", "2a", 0, 0, 0], ["O", "4i", 0.1156, 0, 0.7031], ["O", "4i", 0.1523, 0, 0.2066], ["O", "4i", 0.3544, 0, 0.5367], ["O", "4i", 0.4447, 0, 0.0681]], "relaxed_in": "r²SCAN", "starting_structure": "a calculated one from the Alexandria database"}, "values": {"host_band_gap_eV": 4.59, "stable_charges": [2, 1, 0, -2], "transition_levels": [{"charges": "+2/+1", "above_valence_band_eV": 0.63, "below_conduction_band_eV": 3.96}, {"charges": "+1/0", "above_valence_band_eV": 1.89, "below_conduction_band_eV": 2.7}, {"charges": "0/-2", "above_valence_band_eV": 2.21, "below_conduction_band_eV": 2.38}]}, "ground_state": {"method": "r²SCAN", "program": "our DFT code", "energy_above_hull_meV_per_atom": 65, "magnetic_order": "none"}, "notes_on_the_results": {"notes": ["VASP then ran HSE06 on five of the defect's structures and on the perfect cell, with the atoms held. Those are the states that were stable in r²SCAN or might become so, and the hybrid hasn't tested any other charge. The valence-band top is the perfect cell's highest level, moved by r²SCAN's step from its k-point to the true top, and the gap of 4.6 eV is HSE06's by our DFT code.", "As the Fermi level rises through the gap, the defect's charge goes from +2 to +1, then 0, then −2. (+2/+1) lies 0.63 eV above the valence-band top and 3.96 eV below the conduction-band bottom. (+1/0) lies 1.89 eV above the valence-band top and 2.70 eV below the conduction-band bottom. (0/−2) lies 2.21 eV above the valence-band top and 2.38 eV below the conduction-band bottom. It takes more than one electron at once (negative U), and there the charge −1 lies 0.37 eV higher.", "At a charge of −2, it has 3 Ga at 1.78 to 1.96 Å, and one Ga atom has moved 1.4 Å towards it. At a charge of 0, it has 1 O at 1.54 Å. At a charge of +1, with one unpaired electron and 75% of the atoms' spin on one O, it has 1 O at 1.37 Å. At a charge of +2, with two unpaired electrons and 88% of the atoms' spin on two O, it has 1 O at 1.26 Å.", "Where a closed shell's last filled and first empty orbitals lay close in energy and were at least partly localised, our DFT code relaxed it in r²SCAN both without spin and as a triplet. For the charge of +2, where they lay 0.04 eV apart, the triplet was then relaxed in VASP too, and there it lies 0.79 eV lower than the closed shell, and so takes its place. Our DFT code then ran HSE06 on both spins, each held at its own structure in r²SCAN. The higher spin's energy is VASP's for the closed shell plus our DFT code's difference, and its atoms' spins are our DFT code's, by Hirshfeld's partition. In HSE06 the triplet at +2 is 1.58 eV lower than the closed shell, and takes its place. No state with opposed spins and no net moment was sought.", "At a charge of +2, HSE06 leaves a force of 3.0 eV/Å, net of any in the perfect cell, on an atom, so that state might gain up to some tenths of an eV by relaxing.", "Each charge's spin was chosen at a k-point that splits degenerate levels, and in PBEsol unless another came close there or a triplet was run as above, so a higher one may be the true one. Only its likeliest places were calculated, so a lower one may have been missed. Only the nearest neighbours are listed, so longer bonds may be left out.", "In the study in r²SCAN, the last hole at a charge of +2 is bound hardly more deeply, if at all, than one that traps itself in the perfect crystal, which gains 0.70 eV with its self-interaction avoided. So it may belong or pass to the host, and that charge may not be stable. HSE06 often makes so wide a gap too narrow, by a few tenths of an eV or, in the widest, by over 2 eV, so levels may lie further from one edge or both than is given, and one just inside the true gap may be missed."]}, "run_times": {"this_property": ["Our DFT code, r²SCAN single point (13 atoms, 81 k-points): 6 s on 4 vCPUs (AMD EPYC).", "Our DFT code, HSE06 single point with band energies (13 atoms, 48 k-points, bands at 1 k-point): 34 s on 16 vCPUs (AMD EPYC).", "Our DFT code, r²SCAN single point with band energies (13 atoms, 144 k-points, bands at 4 k-points): 9 s on 4 vCPUs (AMD EPYC).", "Our DFT code, r²SCAN DFPT Γ-point phonons, permittivity and Born charges with their ground state (13 atoms, 81 k-points, further k-points of its own for the field's response): 24 s on 16 vCPUs (AMD EPYC).", "pydefect, finite-size charge corrections, 21 runs: 2 to 3 s each on 4 vCPUs, summing to 54 s.", "Our DFT code, r²SCAN relaxation of a supercell's atoms, to compare its spins, 2 runs (79 atoms, 1 k-point): 3.5 min (5 steps) and 15 min (spin-polarised, 12 steps) on 4 vCPUs (Intel Xeon).", "Our DFT code, HSE06 single point of a supercell, to compare its spins, 2 runs (79 atoms, 1 k-point): 2.7 min and 4.4 min (spin-polarised) on 4 vCPUs (Intel Xeon).", "Its runs, timed or not, include those on the perfect crystal, and the semilocal search for the defect's structures."]}}